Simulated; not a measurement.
{"formula": "Ca8N4S", "space_group": "F-43m", "property": "band gap", "method": {"name": "HSE06, without phonons or spin–orbit coupling, but for the values that name the coupling", "program": "dft", "known_error": "In our tests on 150 semiconductors to which it gave 1 to 4 eV, HSE06 missed the measured gap by 0.3 eV on average, and was up to about 1 eV too narrow in ionic ones."}, "values": {"band_gap_eV": 1.32, "gap_type": "direct", "valence_top_at": "L", "conduction_bottom_at": "L", "least_direct_gap_eV": 1.32, "band_gap_with_spin_orbit_eV": 1.32}, "structure": {"cell": {"a": 10.53}, "sites": [["Ca", "16e", 0.1445, 0.1445, 0.1445], ["Ca", "16e", 0.6082, 0.6082, 0.6082], ["N", "16e", 0.376, 0.376, 0.376], ["S", "4a", 0, 0, 0]], "relaxed_in": "r²SCAN", "starting_structure": "a calculated one from the Alexandria database"}, "ground_state": {"method": "r²SCAN", "program": "dft", "energy_above_hull_meV_per_atom": 55, "band_gap_eV": 1.01, "magnetic_order": "none"}, "notes_on_the_results": {"notes": ["Spin–orbit coupling doesn't change the gap in r²SCAN on this structure, and so is taken not to change HSE06's."]}, "run_times": {"this_property": ["HSE06 single point with band energies (13 atoms, 4×4×4 k-mesh, bands at 1 k-point): 33 s on 16 vCPUs (AMD EPYC).", "r²SCAN+SOC single point with band energies (13 atoms, 3×3×3 k-mesh, with a search for the band edges over many further k-points): 20 s on 16 vCPUs (AMD EPYC).", "Together these used 14 vCPU-minutes.", "Of these, the runs added for a study of the band edges with spin–orbit coupling (methods run: r²SCAN+SOC) used 5.3 vCPU-minutes.", "A calculation may also rest on runs that weren't added for it."]}}